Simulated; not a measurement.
{"formula": "Pd2HfAl", "space_group": "Fm-3m", "property": "relaxed structure and ground state", "method": {"name": "r²SCAN-L", "program": "VASP 6.6.1", "in_general": "The crystal is relaxed with density functional theory in VASP, a plane-wave PAW code, using r²SCAN-L, a meta-GGA functional that takes the density's Laplacian in place of the orbitals' kinetic energy, with spin. DFT starts from a learned potential's guess (PET-MAD or PET-OMat) where that lies near the starting structure, and from the starting structure too where the guess goes far. A few collinear magnetic orders are tried wherever a moment survives, and the relaxation keeps the starting symmetry unless such an order lowers it. All this is at 0 K, for perfectly ordered crystals, without zero-point energy, spin–orbit coupling, a Hubbard U or long-range dispersion forces. VASP gives the energies, forces and stresses, and our own optimiser moves the atoms and the cell, with the stress corrected for the finite cutoff. With moments it converges badly in VASP at these settings. In our tests on 16 small magnets a tenth of its runs failed, and only four crystals had a result after four or more hours on 16 CPUs. Four elements that it doesn't take here converged in it to energies that seem too low by over 0.1 eV per atom, and a compound could do the same.", "caveats": ["In our tests this functional took one or more elements, which it isn't run on, to energies that seem too low by over 0.1 eV per atom. A compound could do the same."]}, "values": {"volume_Å3_per_atom": 16.45, "density_g_per_cm3": 10.56, "formation_energy_eV_per_atom": -0.763, "band_gap_eV": 0.0, "magnetic_order": "none"}, "structure": {"cell": {"a": 6.408}, "sites": [["Pd", "8c", 0.25, 0.25, 0.25], ["Hf", "4a", 0, 0, 0], ["Al", "4b", 0.5, 0.5, 0.5]], "relaxed_in": "r²SCAN-L", "starting_structure": "a calculated one from the Materials Project", "before_relaxation": {"space_group": "Fm-3m", "cell": {"a": 6.379}, "sites": [["Pd", "8c", 0.25, 0.25, 0.25], ["Hf", "4a", 0, 0, 0], ["Al", "4b", 0.5, 0.5, 0.5]]}}, "notes_on_the_results": {"notes": ["Relaxed Pd₂HfAl: space group Fm-3m, 4 atoms in the primitive cell, 16.45 Å³ per atom, 10.56 g/cm³", "Neighbours: Pd has 4 Hf at 2.77 Å, 4 Al at 2.77 Å and 6 Pd at 3.20 Å. Hf has 8 Pd at 2.77 Å and 6 Al at 3.20 Å. Al has 8 Pd at 2.77 Å and 6 Hf at 3.20 Å.", "Formation energy: −0.763 eV per atom, from fcc Pd (space group Fm-3m, ferromagnetic in r²SCAN-L, unlike the real metal), hcp Hf (space group P6_3/mmc) and fcc Al (space group Fm-3m).", "Magnetism: no moments. No lower state came from starting with parallel spins.", "Band gap (r²SCAN-L): none, so it is a metal. The density of states at the Fermi level, averaged over about 0.1 eV, is 0.58 per eV per atom."]}, "run_times": {"this_calculation": ["VASP, r²SCAN-L single point, 3 runs (4 atoms, light settings): from 38 s (7×7×7 k-mesh) to 2.0 min (7×7×7 k-mesh, spin-polarised) on 4 vCPUs (Intel Xeon), summing to 3.9 min.", "The learned potential PET-OMat, finite-difference Hessian to precondition DFT's relaxation, 2 runs (4 atoms): 7 s each on 4 vCPUs.", "VASP, r²SCAN-L relaxation (4 atoms, 7×7×7 k-mesh, 3 steps): 2.3 min on 4 vCPUs (Intel Xeon).", "VASP, r²SCAN-L relaxation (4 atoms, 12×12×12 k-mesh, 3 steps): 4.1 min on 16 vCPUs (AMD EPYC).", "VASP, r²SCAN-L single point with band energies (4 atoms, 9×9×9 k-mesh, bands at 72 k-points): 3.4 min on 4 vCPUs (AMD EPYC).", "Together these used 1.7 vCPU-hours."]}}